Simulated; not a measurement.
{"formula": "PrFe4As12", "space_group": "Im-3", "property": "magnetic moments under pressure", "method": {"name": "r²SCAN, from cells of slightly less and more volume with the shape and atoms relaxed, at 0 K", "program": "our DFT code", "known_error": "In our tests of r²SCAN on three strongly magnetic metals, the net moment's fall with pressure was within 12% of the measured one in two of them, but three times too small in YFe₂, and in 29 crystals whose d ln m/d ln V was 1 or more, another meta-GGA found no magnetic order in half, and typically differed by a factor of two in the rest; none of those tests used our PAW files with 4f in the core."}, "notes": ["The remaining notes are on the crystal's structure and ground state.", "Pr is calculated as trivalent, with its 4f electrons held in the core, so their moment and levels are left out. Its PAW file is pslibrary's, regenerated with an added f projector that was set by agreement with VASP."], "caution": "The crystal's structure or ground state is in some doubt; see the notes after the results.", "values": {"log_moment_slope_with_log_volume": 3.74, "hydrostatic_bulk_modulus_GPa": 125}, "structure": {"cell": {"a": 8.305}, "sites": [["Pr", "2a", 0, 0, 0], ["Fe", "8c", 0.25, 0.25, 0.25], ["As", "24g", 0, 0.155, 0.344]], "relaxed_in": "r²SCAN", "starting_structure": "a calculated one from the Materials Project"}, "ground_state": {"method": "r²SCAN", "program": "our DFT code", "energy_above_hull_meV_per_atom": 0, "magnetic_order_without_4f_moments": "ferromagnetic", "kind_of_order_is_decided_in_this_method": false}, "notes_on_the_results": {"notes": ["With 2% less and more volume (steps of 0.02 in ln V), and the shape and atoms relaxed, in the same magnetic order, the pressure changes by +2.63 and −2.38 GPa, which is a bulk modulus of 125 GPa.", "The integral of the spin density's size, which is 0.13 μB per atom, changes by −7.04% when squeezed and by +7.93% when stretched, so d ln m/d ln V is 3.74. The net moment changes by −0.008 and +0.014 μB per formula unit.", "The remaining notes are on the crystal's structure and ground state.", "The magnetic order is undecided, since the lowest states are too close to rank with confidence. DFT often gives a metal weak moments, outside its 4f shells, that the real one lacks, so this one's may not be real. In the real crystal, ordered 4f spins can induce such weak moments, and set their order."]}, "run_times": {"this_property": ["Our DFT code, r²SCAN relaxation in a fixed cell, 3 runs (17 atoms, 7×7×7 k-mesh, spin-polarised): from 31 s (2 steps) to 34 s (3 steps) on 16 vCPUs (Intel Xeon), summing to 96 s."]}}